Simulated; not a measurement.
{"formula": "C20H12F6O4", "space_group": "P-1", "property": "refractive index and optical absorption", "method": {"name": "r²SCAN+rVV10 by independent particles, moved to HSE06's gap, without excitons, local fields, phonons or spin–orbit coupling", "program": "dft", "known_error": "In our tests on three crystals of molecules or rare-gas atoms the refractive index was 6 to 9% too high, partly because their relaxed cells are denser than the measured ones."}, "notes": ["Local fields, which are strong in a molecule or a molecular ion, would lower the index most along its bonds, and can halve the birefringence, though they hardly changed a carbonate's.", "The onsets rest on HSE06's gap, which is too narrow in such crystals, and leave out excitons, which lower a real edge and so take back much of that error, or reverse it. In our two tests, that gap lay 0.3 and 0.4 eV above the measured edge of absorption.", "The remaining notes are on the crystal's structure and ground state.", "In a crystal of molecules, the gap in r²SCAN+rVV10 was typically 35 to 45% narrower than by G₀W₀ in our tests."], "structure": {"cell": {"a": 3.726, "b": 9.757, "c": 12.013, "alpha": 105.47, "beta": 99.32, "gamma": 96.27}, "sites": [["C", "2i", 0.0261, 0.3034, 0.4365], ["C", "2i", 0.0456, 0.6783, 0.6752], ["C", "2i", 0.0487, 0.2438, 0.9113], ["C", "2i", 0.1379, 0.8224, 0.5475], ["C", "2i", 0.2068, 0.3601, 0.8691], ["C", "2i", 0.2761, 0.782, 0.7678], ["C", "2i", 0.3255, 0.9818, 0.1453], ["C", "2i", 0.3664, 0.9295, 0.6388], ["C", "2i", 0.4364, 0.481, 0.937], ["C", "2i", 0.4356, 0.9083, 0.7497], ["H", "2i", 0.1084, 0.0304, 0.1047], ["H", "2i", 0.1309, 0.3441, 0.775], ["H", "2i", 0.325, 0.7642, 0.8538], ["H", "2i", 0.4842, 0.9412, 0.0777], ["H", "2i", 0.4859, 0.0267, 0.6228], ["H", "2i", 0.4643, 0.4436, 0.1073], ["O", "2i", 0.0958, 0.237, 0.0123], ["O", "2i", 0.1638, 0.8627, 0.179], ["F", "2i", 0.0628, 0.8388, 0.4389], ["F", "2i", 0.1166, 0.4418, 0.3079], ["F", "2i", 0.2526, 0.4019, 0.5262]], "relaxed_in": "r²SCAN+rVV10", "starting_structure": "a measured one from the Crystallography Open Database"}, "values": {"refractive_index_at_long_wavelengths": 1.76, "electronic_permittivity": 3.1, "refractive_index_at_589_nm": 1.83, "refractive_index_at_589_nm_by_polarisation": {"at 29° from a": 1.49, "at 19° from c": 1.81, "at 51° from b": 2.13}, "birefringence_at_long_wavelengths": 0.521, "birefringence_at_589_nm": 0.638, "abbe_number": 12, "onset_of_direct_absorption_at_1_per_μm_eV": 3.11, "onset_above_band_gap_eV": 0.02, "onset_of_direct_absorption_at_10_per_μm_eV": 3.41, "direct_absorption_at_589_nm_per_μm": 0, "efficiency_of_an_ideal_solar_cell_0.5_μm_thick_by_direct_absorption_percent": 3.3}, "ground_state": {"method": "r²SCAN+rVV10", "program": "dft", "energy_above_hull_meV_per_atom": 333, "magnetic_order": "none"}, "notes_on_the_results": {"notes": ["Every transition is moved up by 0.85 eV, which makes the least direct gap 3.09 eV, as in HSE06. That is also its band gap.", "The transition across r²SCAN+rVV10's least direct gap, at Γ, is weak: its Kane energy 2|p|²/m is 0.03 eV, as a mean over polarisations. The first transition at that point whose mean Kane energy is 1 eV or more lies 0.40 eV higher.", "Some polarisation reaches 1 per μm at 3.09 eV, and at 5.46 eV all of them do, a spread of 2.36 eV. The first polarisation lies at 43° from a and the last at 22° from a, 64° apart. In between, the strongest absorption falls back to 0.11 per μm, at 4.80 eV.", "Up to 10 eV, the mean ε₂, smoothed by 0.1 eV, has peaks of 2.1 at 3.5 eV, 8.1 at 6.1 eV, 1.4 at 8.1 eV and 0.82 at 9.5 eV.", "Sunlight (AM1.5G) offers 1.4 mA/cm² above the band gap of 3.09 eV, of which a film 500 nm thick on a mirror, with no reflection at its front, absorbs 1.3. With only the radiative loss of a perfect absorber with that gap, a film's efficiency would be 3.3%.", "The remaining notes are on the crystal's structure and ground state.", "Its volume ends 7% smaller than in the measured structure from which it began. The calculation leaves out thermal and zero-point expansion."]}, "run_times": {"this_property": ["HSE06 single point with band energies (42 atoms, 24 k-points, bands at 4 k-points): 24 s on 16 vCPUs (AMD EPYC).", "r²SCAN+rVV10 single point with independent-particle optics (42 atoms, 48 k-points, 180 bands, k·p interpolation between the k-points): 33 s on 16 vCPUs (AMD EPYC).", "r²SCAN+rVV10 single point with independent-particle optics (42 atoms, 48 k-points, 1 k-point for the optics, 55 empty bands): 22 s on 16 vCPUs (AMD EPYC).", "Together these used 21 vCPU-minutes."]}}